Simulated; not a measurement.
{"series": "Permittivity and gap: rutile TiO₂ with n times 1 Be for Ti and 2 F for O, in the lowest arrangement found, stress-free", "what_changes": "the share", "about": "These values are gathered from the members' own records, and the series may have further members that aren't given here. A pair of members is compared in the methods that have both. The methods disagree on it if two put it in opposite orders, each by more than any stated margin, and it's otherwise too close to tell if one is within that margin. Signs are counted likewise. A percentage is null where the mean size is within the margin. Agreement between methods doesn't show that they're right.", "quantities": [{"quantity": "1000 over the mean static permittivity", "methods_and_checks": [{"for": ["n = 0"], "about": "DFT in VASP at 0 K, in small ordered cells, from structures that the learned potential PET-MAD proposed. Each functional has its own relaxations. A ferroelectric cell's permittivity is that of one frozen domain. So a dopant or strain that makes it more polar can lower it here, and yet raise it at room temperature, by bringing the Curie point nearer. No such permittivity has a check against measurements. Of the checks against measurements that bear on such cells, r²SCAN+rVV10 passed 1 and missed 2, as the members' records say. Undoped rutile TiO₂ is much too soft here. Its permittivity in r²SCAN+rVV10 is about 270 along a and 440 along c, against a measured 90 and 167 at room temperature, and 115 and 251 at 4 K (Samara and Peercy). So it probably turns polar too readily with strain or dopants. In PBEsol even the stress-free crystal distorts, by its vibration at (½, ½, ¼), which the real one doesn't."}, {"for": ["n = 1 in 16 formula units, Ti₁₅BeO₃₀F₂", "n = 1 in 8 formula units, Ti₇BeO₁₄F₂"], "about": "DFT in VASP at 0 K, in small ordered cells, from structures that the learned potential PET-MAD proposed. Each functional has its own relaxations. A ferroelectric cell's permittivity is that of one frozen domain. So a dopant or strain that makes it more polar can lower it here, and yet raise it at room temperature, by bringing the Curie point nearer. No such permittivity has a check against measurements. Of the checks against measurements that bear on such cells, r²SCAN+rVV10 passed 1 and missed 3, as the members' records say. It missed the check of changes with doping and alloying. A doped cell is one arrangement in one shape of cell, either of which can decide the sign of a change. Undoped rutile TiO₂ is much too soft here. Its permittivity in r²SCAN+rVV10 is about 270 along a and 440 along c, against a measured 90 and 167 at room temperature, and 115 and 251 at 4 K (Samara and Peercy). So it probably turns polar too readily with strain or dopants. In PBEsol even the stress-free crystal distorts, by its vibration at (½, ½, ¼), which the real one doesn't."}], "members": [{"member": "n = 0", "note": "Its own record lists a doubt.", "r²SCAN+rVV10": 3.1, "PBEsol": 2.1, "LDA": 4.1}, {"member": "n = 1 in 16 formula units, Ti₁₅BeO₃₀F₂", "note": "By formal charges, its ions' shifts give a polarisation in µC/cm² of 11.4 in r²SCAN+rVV10, 11.2 in PBEsol and 12.3 in the LDA. Its own record lists a doubt.", "r²SCAN+rVV10": 8.1, "PBEsol": 6.6, "LDA": 9.1}, {"member": "n = 1 in 8 formula units, Ti₇BeO₁₄F₂", "note": "By formal charges, its ions' shifts give a polarisation in µC/cm² of 14 in r²SCAN+rVV10, 15.2 in PBEsol and 13.3 in the LDA. Its own record lists a doubt.", "r²SCAN+rVV10": 12.7, "PBEsol": 12.4, "LDA": 12.9}], "agreement": {"margin": 0.4, "all methods": {"on_each_member's_sign": {"agree": 3, "disagree": 0}, "on_each_pair's_order": {"agree": 3, "disagree": 0}}, "PBEsol against r²SCAN+rVV10": {"on_each_member's_sign": {"agree": 3, "disagree": 0}, "on_each_pair's_order": {"agree": 3, "disagree": 0}, "mean_difference": -0.933, "mean_absolute_difference_as_percent_of_the_mean_size": 11.7, "mean_absolute_difference_in_changes_between_members_as_percent_of_their_mean_size": 12.5}, "LDA against r²SCAN+rVV10": {"on_each_member's_sign": {"agree": 3, "disagree": 0}, "on_each_pair's_order": {"agree": 3, "disagree": 0}, "mean_difference": 0.733, "mean_absolute_difference_as_percent_of_the_mean_size": 9.2, "mean_absolute_difference_in_changes_between_members_as_percent_of_their_mean_size": 8.3}}}, {"quantity": "the permittivity between fields of ±1 MV/cm along the most polarisable axis", "methods_and_checks": [{"for": ["n = 0"], "about": "DFT in VASP at 0 K, in small ordered cells, from structures that the learned potential PET-MAD proposed. Each functional has its own relaxations. Of the checks against measurements that bear on such cells, r²SCAN+rVV10 passed none and missed 1, as the members' records say."}, {"for": ["n = 1 in 16 formula units, Ti₁₅BeO₃₀F₂", "n = 1 in 8 formula units, Ti₇BeO₁₄F₂"], "about": "DFT in VASP at 0 K, in small ordered cells, from structures that the learned potential PET-MAD proposed. Each functional has its own relaxations. Of the checks against measurements that bear on such cells, r²SCAN+rVV10 passed none and missed 1, as the members' records say. A doped cell is one arrangement in one shape of cell, either of which can decide the sign of a change."}], "members": [{"member": "n = 0", "note": "Its own record lists a doubt.", "r²SCAN+rVV10": 304.0, "PBEsol": 415.0, "LDA": 272.0}, {"member": "n = 1 in 16 formula units, Ti₁₅BeO₃₀F₂", "note": "Its own record lists a doubt.", "r²SCAN+rVV10": 140.0, "PBEsol": 180.0, "LDA": 131.0}, {"member": "n = 1 in 8 formula units, Ti₇BeO₁₄F₂", "note": "Its own record lists a doubt.", "r²SCAN+rVV10": 87.8, "PBEsol": 98.8, "LDA": 83.1}], "agreement": {"margin": 8.2, "all methods": {"on_each_member's_sign": {"agree": 3, "disagree": 0}, "on_each_pair's_order": {"agree": 3, "disagree": 0}}, "PBEsol against r²SCAN+rVV10": {"on_each_member's_sign": {"agree": 3, "disagree": 0}, "on_each_pair's_order": {"agree": 3, "disagree": 0}, "mean_difference": 54.0, "mean_absolute_difference_as_percent_of_the_mean_size": 30.5, "mean_absolute_difference_in_changes_between_members_as_percent_of_their_mean_size": 46.3}, "LDA against r²SCAN+rVV10": {"on_each_member's_sign": {"agree": 3, "disagree": 0}, "on_each_pair's_order": {"agree": 3, "disagree": 0}, "mean_difference": -15.2, "mean_absolute_difference_as_percent_of_the_mean_size": 8.6, "mean_absolute_difference_in_changes_between_members_as_percent_of_their_mean_size": 12.6}}}, {"quantity": "the gap, in eV", "methods_and_checks": [{"for": ["n = 0"], "about": "DFT in VASP at 0 K, in small ordered cells, from structures that the learned potential PET-MAD proposed. Each functional has its own relaxations, but for the hybrids and any G₀W₀, which are on the r²SCAN+rVV10 structures. Of the checks against measurements that bear on such cells, HSE06 passed 1 and missed none, as the members' records say."}, {"for": ["n = 1 in 16 formula units, Ti₁₅BeO₃₀F₂", "n = 1 in 8 formula units, Ti₇BeO₁₄F₂"], "about": "DFT in VASP at 0 K, in small ordered cells, from structures that the learned potential PET-MAD proposed. Each functional has its own relaxations, but for the hybrids and any G₀W₀, which are on the r²SCAN+rVV10 structures. Of the checks against measurements that bear on such cells, HSE06 passed 1 and missed none, as the members' records say. A doped cell is one arrangement in one shape of cell, either of which can decide the sign of a change."}], "members": [{"member": "n = 0", "note": "Its own record lists a doubt.", "r²SCAN+rVV10": 2.21, "PBEsol": 1.87, "LDA": 1.84, "HSE06": 3.4, "dielectric-dependent hybrid": 3.0, "G₀W₀": 3.56}, {"member": "n = 1 in 16 formula units, Ti₁₅BeO₃₀F₂", "note": "Its own record lists a doubt.", "r²SCAN+rVV10": 2.3, "PBEsol": 1.96, "LDA": 1.92, "HSE06": 3.49, "dielectric-dependent hybrid": 3.24}, {"member": "n = 1 in 8 formula units, Ti₇BeO₁₄F₂", "note": "Its own record lists a doubt.", "r²SCAN+rVV10": 2.58, "PBEsol": 2.26, "LDA": 2.19, "HSE06": 3.8, "dielectric-dependent hybrid": 3.66}], "agreement": {"margin": 0.02, "all methods": {"on_each_member's_sign": {"agree": 3, "disagree": 0}, "on_each_pair's_order": {"agree": 3, "disagree": 0}}, "PBEsol against r²SCAN+rVV10": {"on_each_member's_sign": {"agree": 3, "disagree": 0}, "on_each_pair's_order": {"agree": 3, "disagree": 0}, "mean_difference": -0.333, "mean_absolute_difference_as_percent_of_the_mean_size": 14.1, "mean_absolute_difference_in_changes_between_members_as_percent_of_their_mean_size": 5.4}, "LDA against r²SCAN+rVV10": {"on_each_member's_sign": {"agree": 3, "disagree": 0}, "on_each_pair's_order": {"agree": 3, "disagree": 0}, "mean_difference": -0.38, "mean_absolute_difference_as_percent_of_the_mean_size": 16.1, "mean_absolute_difference_in_changes_between_members_as_percent_of_their_mean_size": 5.4}, "HSE06 against r²SCAN+rVV10": {"on_each_member's_sign": {"agree": 3, "disagree": 0}, "on_each_pair's_order": {"agree": 3, "disagree": 0}, "mean_difference": 1.2, "mean_absolute_difference_as_percent_of_the_mean_size": 50.8, "mean_absolute_difference_in_changes_between_members_as_percent_of_their_mean_size": 8.1}, "dielectric-dependent hybrid against r²SCAN+rVV10": {"on_each_member's_sign": {"agree": 3, "disagree": 0}, "on_each_pair's_order": {"agree": 3, "disagree": 0}, "mean_difference": 0.937, "mean_absolute_difference_as_percent_of_the_mean_size": 39.6, "mean_absolute_difference_in_changes_between_members_as_percent_of_their_mean_size": 78.4}}}]}